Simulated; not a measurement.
{"formula": "YbBi2O4Cl", "space_group": "P4/mmm", "property": "Bader charges", "method": {"name": "r²SCAN, with Bader's analysis of the density", "program": "our DFT code", "known_error": "In our tests on over 100 crystals, our DFT code's and VASP's mean charges of an element differed by 0.01 e in the median, and by about 0.3 e at most, in perchlorates, where our DFT code's match a calculation with all the electrons."}, "notes": ["A Bader charge is not an oxidation state: in a salt it's usually smaller, and in an alloy it also counts how the atoms share the space.", "Our own script averages the atoms' charges, and gives any maximum of the density on a bond between two like atoms of a non-metal or metalloid to those atoms.", "The values leave out spin–orbit coupling.", "The remaining notes are on the crystal's structure and ground state.", "r²SCAN binds trivalent Yb too weakly, by about 0.6 eV for each Yb atom beyond its usual error, and divalent YbCl₂ by 0.4, in our tests against measurement. It also puts Yb's filled 4f levels too high, which narrows the gap of a compound of divalent Yb or closes it.", "Beside the open 4f shell of trivalent Ce, Eu or Yb, the gap in r²SCAN usually opens at the 4f levels, and was 4 to 8 times too narrow in our tests on five oxides.", "With spin–orbit coupling a gap in r²SCAN is usually too narrow, so it needn't be nearer the real one than the gap without.", "r²SCAN can choose the wrong magnetic order, or give one to a crystal that really has none."], "values": {"mean_charges_e": {"Yb": 2.2, "Bi": 1.89, "O": -1.3, "Cl": -0.78}, "mean_basin_volumes_Å3": {"Yb": 12.0, "Bi": 19.8, "O": 13.0, "Cl": 28.1}}, "structure": {"cell": {"a": 3.835, "c": 8.955}, "sites": [["Yb", "1a", 0, 0, 0], ["Bi", "2h", 0.5, 0.5, 0.2762], ["O", "4i", 0, 0.5, 0.1511], ["Cl", "1b", 0, 0, 0.5]], "relaxed_in": "r²SCAN", "starting_structure": "a measured one from the Crystallography Open Database"}, "ground_state": {"method": "r²SCAN", "program": "our DFT code", "energy_above_hull_meV_per_atom": 0, "magnetic_order": "antiferromagnetic"}, "run_times": {"this_property": ["Our DFT code, r²SCAN single point with Bader charges (16 atoms, 192 k-points, spin-polarised): 24 s on 16 vCPUs (AMD EPYC)."]}}